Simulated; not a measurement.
{"formula": "Ti2Pd3Cu4", "space_group": "C2/m", "property": "optical response and colour of a metal", "method": {"name": "r²SCAN", "program": "dft", "known_error": "In our tests on 21 metals, its reflectance near 633 nm missed the measured one by 4 percentage points in the median, but by 19 to 28 in copper, TiN and AuAl₂, and in an earlier test by 38 in VN."}, "notes": ["The spectrum is that of independent particles, without local fields or spin–orbit coupling. The free electrons' damping isn't calculated, but taken as 0.1 eV. The transitions between bands are smeared by 0.1 eV, and their lifetimes, which would smooth peaks and dips, are left out.", "A reflectance is a flat surface's at normal incidence, and the colour is that of its mirror reflection in daylight. They and ε are means over polarisations. The film is free-standing and has that mean ε, and the sunlight is AM1.5G. The sphere is far smaller than the wavelength, and a value for a range is a mean over photon energy.", "r²SCAN puts the filled d bands of Cu too high, so any transitions from them begin too low, in a true metal by some tenths of an eV.", "The lowest plasmon is taken as the first energy at which ε₁ rises through zero with an ε₂ under 2, or under 5 if that zero is sharp. The strongest peak of energy loss can lie far higher. Over 8 eV ε₁ often grazes zero, so the plasmon can be many eV wide, and another zero could have counted. Its energy hasn't been tested against measurement."], "structure": {"cell": {"a": 8.702, "b": 3.696, "c": 8.151, "beta": 111.77}, "sites": [["Ti", "4i", 0.3326, 0, 0.7728], ["Pd", "2a", 0, 0, 0], ["Pd", "4i", 0.3304, 0, 0.4336], ["Cu", "4i", 0.0063, 0, 0.6738], ["Cu", "4i", 0.3327, 0, 0.1063]], "relaxed_in": "r²SCAN", "starting_structure": "a calculated one from the Alexandria database"}, "values": {"unscreened_plasma_energy_of_free_electrons_eV": 3.49, "least_unscreened_plasma_energy_over_polarisations_eV": 3.0, "polarisation_of_plasmon_and_onset": "in the direction in which the crystal conducts best", "lowest_plasmon_eV": 11.22, "interband_onset_eV": null, "reflectance_percent": {"450 nm": 58, "550 nm": 55, "633 nm": 55, "650 nm": 55}, "permittivity_at_633_nm": {"ε1": 7.1, "ε2": 26}, "interband_ε2": {"0.5 eV": 32, "0.75 eV": 32, "1 eV": 30, "1.25 eV": 27, "1.5 eV": 29, "2 eV": 25, "3 eV": 22, "5 eV": 6.8}, "colour_CIELAB": {"L*": 79, "a*": 0, "b*": -2, "C*": 2}, "sunlight_absorbed_by_an_opaque_piece_percent": 43, "daylight_through_a_10_nm_film_percent": 16, "width_of_hyperbolic_range_eV": 0.0, "absorption_of_a_small_sphere_in_water_um2_per_um3": {"400 to 700 nm": 9.7, "700 to 1350 nm": 3.8}, "mean_interband_ε2_from_800_to_2500_nm": 30}, "ground_state": {"method": "r²SCAN", "program": "dft", "energy_above_hull_meV_per_atom": 40, "magnetic_order": "none"}, "notes_on_the_results": {"notes": ["The free electrons' plasma energy is 3.49 eV (4.0 along b, 3.4 at 33° from a and 3.0 at 12° from c). The plasmon is given for light polarised in the direction in which the crystal conducts best. That polarisation's ε₁ first rises through zero at 0.81 eV, but with an ε₂ of 34 that is too damped to count as a plasmon. The lowest zero that is sharp, or has little loss, is the plasmon at 11.22 eV.", "For light polarised in the direction in which the crystal conducts best, the ε₂ of the transitions between bands is already over 1 at 0.3 eV, the lowest energy that is looked at, so no onset is given. A clear window, in which it stays under 1 just above the plasmon, is looked for only where the plasmon lies under 5 eV.", "At 633 nm, depending on the polarisation, the reflectance runs from 53 to 57%, a contrast of 4 points.", "The absorption of a small sphere of it in water has no strong, clear peak between 0.5 and 5 eV, but rises to 76 μm² per μm³ by 5 eV. The sphere's plasmon needs ε₁ near −3.5 and a small ε₂.", "From 0.45 eV to 0.80 eV, ε₁ is negative for one polarisation and positive for another, and that is the widest of several such stretches. But to count as hyperbolic it has to be larger in size than ε₂ in both, and no such range is 0.05 eV wide. Within that stretch it comes nearest at 0.59 eV, where ε is −13 + 40i along b and 15 + 44i at 37° from c."]}, "run_times": {"this_property": ["r²SCAN single point with independent-particle optics (9 atoms, 540 k-points, 142 bands, k·p interpolation between the k-points): 3.0 min on 4 vCPUs (AMD EPYC)."]}}